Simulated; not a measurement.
{"material": "amorphous Hf₀.₇B₀.₃O₁.₈₅ on monolayer WSe₂", "family": "amorphous insulators on monolayer channels", "design": {"channel": "WSe2", "host": "Hf", "guest": "B", "share": 0.3, "nitrogen": 0}, "what": "one periodic stack of amorphous Hf₀.₇B₀.₃O₁.₈₅ and monolayer WSe₂, with two interfaces", "formula": "Hf32W12B14H8O89Se24", "method": "A stack is periodic, with one perfect trigonal prismatic sheet of 12 formula units between the two faces of a film of the insulator. The film was melted and quenched alone by the learned potential PET-MAD, with every mass set to 25 u, and four hydrogens on each face, which extra anions balance (two H₂O in an oxide). Restraints kept it within 21 Å, the anions apart, and each hydrogen on an anion near its face. That potential, with D3's dispersion, laid the sheet on the film and set the stack's height. Then r²SCAN+rVV10 relaxed its atoms for up to about eight steps at Γ, and r²SCAN at one other k-point lined up the sheet and the film's middle by the potentials at their atoms. The insulator's edges are medians over 6 cells of the glass alone, which PET-MAD quenched and r²SCAN relaxed. They are from PBE0 with 1/ε∞ of exact exchange, in one snapshot of PET-MAD's zero-point and 300 K vibrations. The sheet is cut from the 2H crystal, as r²SCAN+rVV10 relaxes that. Its edges are the free sheet's in HSE06, each moved as spin–orbit coupling moves r²SCAN's. The code is our DFT code, but for the crystal, the spin–orbit shifts and the glass's ε∞, which are VASP's.", "check_against_measurements": {"summary": "This method failed its check, against 20 barriers for holes by photoemission on MoS₂ and WS₂ of one or more layers. A change of insulator was 1.31 eV off (root mean square), where 0.5 was allowed and predicting no change gives 1.28. The values were 1.0 eV off, and the worst, one each of TiO₂ and ZnO, 2.5 eV. Three changes of channel on silica were 0.95 eV off, against 0.57. Six conduction edges by internal photoemission were from 0.4 eV too low to 1.4 eV too high. These figures are from before hydrogen was tethered to the anions in the melt. The channel's gap, which the barrier for electrons subtracts, is unchecked, as are the density, the permittivity and the bonds.", "properties": {}}, "caveats": ["The barriers rest on the dipoles of the film's faces, which the potential and the assumed amount of hydrogen set, and the standard errors leave that out. The potential feels no long-range field, and nothing keeps a film unpolarised. So a stack's barriers are for the film's middle, between faces whose own can differ by 2 eV. An insulator that is grown on a sheet may meet it quite differently, and its screening of the sheet's gap isn't included.", "A stack has a gap if r²SCAN gives it over 0.3 eV at its one k-point. The others are averaged in, and the mean is unsound if they are the majority.", "By our own rule, a cell is partly crystallised if its cations' strongest Bragg peak is over half a perfect crystal's. Glassy ones have 0.15 to 0.4 of it, and some lie between.", "The hybrid's gaps of these glasses can miss those of real films by about 2 eV either way. Silica's is 9.9 eV against a measured 8.9 (Afanas'ev and Stesmans, 2000).", "The quick quench leaves defects in some films, such as molecules of water, or silicon with under four anions."], "this_stack": {"electron_barrier_ev": 1.622, "hole_barrier_ev": 3.431, "r2scan_gap_at_one_k_point_ev": 2.294}, "mean_of_all_stacks": {"electron_barrier_ev": 1.556, "hole_barrier_ev": 3.497, "percent_with_a_gap": 100.0}, "partly_crystallised": false, "strongest_bragg_peak_of_the_cations": 0.193, "closest_pair_across_without_hydrogen": {"atoms": "Se–O", "angstrom": 3.09}, "hydrogens_on_no_anion": 0, "quench_ps": 14.1, "structure_from_learned_potential": {"lattice_angstrom": [[11.424, 0.0, 0.0], [-5.712, 9.894, 0.0], [0.0, 0.0, 26.934]], "sites_fractional": [["W", 0.1479, 0.6476, 0.0561], ["Se", 0.8142, 0.3144, 0.9935], ["Se", 0.8139, 0.3134, 0.1174], ["W", 0.3144, 0.9814, 0.0555], ["Se", 0.9797, 0.6462, 0.9954], ["Se", 0.9802, 0.6481, 0.1175], ["W", 0.1481, 0.1477, 0.0552], ["Se", 0.8137, 0.8136, 0.9935], ["Se", 0.8147, 0.8151, 0.1167], ["W", 0.3128, 0.4795, 0.056], ["Se", 0.9815, 0.1483, 0.9934], ["Se", 0.9808, 0.1473, 0.1169], ["W", 0.4807, 0.8145, 0.0557], ["Se", 0.1479, 0.4815, 0.9939], ["Se", 0.1468, 0.4806, 0.1177], ["W", 0.4808, 0.3139, 0.0555], ["Se", 0.1479, 0.9808, 0.9934], ["Se", 0.148, 0.9815, 0.1172], ["W", 0.6475, 0.6471, 0.0558], ["Se", 0.3146, 0.3146, 0.9935], ["Se", 0.3142, 0.3136, 0.1175], ["W", 0.8146, 0.9814, 0.0549], ["Se", 0.4795, 0.6458, 0.9952], ["Se", 0.4804, 0.6474, 0.1173], ["W", 0.6477, 0.1476, 0.0553], ["Se", 0.3141, 0.8139, 0.9939], ["Se", 0.3147, 0.8151, 0.1175], ["W", 0.8127, 0.4795, 0.056], ["Se", 0.4812, 0.1476, 0.9935], ["Se", 0.4813, 0.1476, 0.1172], ["W", 0.9813, 0.8153, 0.0555], ["Se", 0.6475, 0.4808, 0.9938], ["Se", 0.6467, 0.4809, 0.1176], ["W", 0.9809, 0.3144, 0.0555], ["Se", 0.647, 0.9802, 0.9933], ["Se", 0.6482, 0.981, 0.1169], ["O", 0.9397, 0.2111, 0.576], ["B", 0.059, 0.0676, 0.3714], ["O", 0.1088, 0.7874, 0.4517], ["O", 0.9404, 0.5912, 0.6248], ["O", 0.4404, 0.613, 0.7872], ["O", 0.0536, 0.5569, 0.7378], ["O", 0.2604, 0.6458, 0.4828], ["O", 0.2005, 0.84, 0.8037], ["Hf", 0.0693, 0.6286, 0.8099], ["O", 0.0402, 0.603, 0.3903], ["Hf", 0.3553, 0.2365, 0.6371], ["O", 0.3073, 0.3518, 0.4893], ["O", 0.4113, 0.4544, 0.6516], ["O", 0.1901, 0.5658, 0.8327], ["O", 0.5105, 0.8099, 0.5469], ["Hf", 0.6765, 0.8612, 0.5954], ["Hf", 0.5789, 0.9651, 0.4898], ["Hf", 0.0159, 0.999, 0.6787], ["O", 0.5631, 0.739, 0.891], ["O", 0.6458, 0.9946, 0.6476], ["O", 0.5702, 0.6977, 0.4048], ["O", 0.8977, 0.0196, 0.8418], ["O", 0.2934, 0.6249, 0.375], ["O", 0.5276, 0.3151, 0.6742], ["Hf", 0.3345, 0.08, 0.5376], ["O", 0.0219, 0.9674, 0.7558], ["O", 0.7855, 0.7853, 0.5613], ["O", 0.008, 0.1691, 0.6951], ["O", 0.2579, 0.4019, 0.3113], ["O", 0.649, 0.6068, 0.7602], ["Hf", 0.6542, 0.3152, 0.421], ["Hf", 0.4529, 0.5032, 0.7279], ["B", 0.6292, 0.7496, 0.4484], ["O", 0.8593, 0.9824, 0.6315], ["O", 0.704, 0.3688, 0.3507], ["Hf", 0.3632, 0.934, 0.7508], ["O", 0.9809, 0.0504, 0.3303], ["O", 0.5097, 0.6544, 0.2905], ["Hf", 0.9577, 0.7361, 0.5702], ["O", 0.886, 0.5864, 0.3278], ["Hf", 0.5534, 0.6052, 0.8429], ["O", 0.7766, 0.5409, 0.4087], ["O", 0.533, 0.3464, 0.4655], ["Hf", 0.9382, 0.6116, 0.458], ["O", 0.6319, 0.6612, 0.486], ["O", 0.0255, 0.3814, 0.6492], ["O", 0.4505, 0.2811, 0.5633], ["Hf", 0.9694, 0.6738, 0.6963], ["Hf", 0.8602, 0.1624, 0.6513], ["Hf", 0.3099, 0.6401, 0.5496], ["Hf", 0.2417, 0.7238, 0.4208], ["O", 0.1796, 0.8155, 0.7068], ["O", 0.4312, 0.8816, 0.4353], ["B", 0.4658, 0.5624, 0.6195], ["B", 0.7444, 0.6892, 0.5189], ["O", 0.3522, 0.057, 0.6133], ["Hf", 0.7567, 0.4978, 0.7893], ["O", 0.8815, 0.7451, 0.4918], ["O", 0.2127, 0.1052, 0.6802], ["O", 0.2832, 0.8705, 0.3601], ["O", 0.49, 0.95, 0.802], ["O", 0.6793, 0.8801, 0.4605], ["Hf", 0.248, 0.8674, 0.6362], ["O", 0.3379, 0.0856, 0.7715], ["B", 0.5722, 0.7527, 0.2564], ["B", 0.4803, 0.8957, 0.2846], ["O", 0.264, 0.1577, 0.8504], ["O", 0.1312, 0.9045, 0.5437], ["O", 0.7096, 0.5598, 0.5408], ["B", 0.8464, 0.3153, 0.4946], ["B", 0.5754, 0.0691, 0.8273], ["O", 0.6559, 0.7432, 0.2221], ["O", 0.0198, 0.963, 0.4035], ["Hf", 0.3407, 0.2624, 0.4233], ["Hf", 0.2504, 0.4438, 0.8111], ["O", 0.0557, 0.8454, 0.6342], ["O", 0.7777, 0.287, 0.6338], ["O", 0.6315, 0.1275, 0.4336], ["Hf", 0.0547, 0.3842, 0.7212], ["O", 0.0504, 0.2927, 0.7915], ["O", 0.1159, 0.702, 0.3086], ["Hf", 0.1364, 0.2705, 0.5351], ["O", 0.733, 0.0331, 0.5458], ["O", 0.1337, 0.4519, 0.5553], ["B", 0.5424, 0.9856, 0.6756], ["Hf", 0.9538, 0.4382, 0.5889], ["O", 0.0481, 0.7049, 0.8834], ["O", 0.4623, 0.0278, 0.5227], ["Hf", 0.8108, 0.8006, 0.7595], ["Hf", 0.4753, 0.0221, 0.3822], ["O", 0.9278, 0.6943, 0.7737], ["O", 0.4545, 0.1829, 0.3899], ["Hf", 0.5104, 0.4448, 0.5219], ["O", 0.4293, 0.4225, 0.3834], ["O", 0.5412, 0.9963, 0.3186], ["B", 0.8503, 0.149, 0.5379], ["O", 0.4241, 0.5383, 0.5697], ["O", 0.5217, 0.1378, 0.8513], ["Hf", 0.4676, 0.2583, 0.8174], ["O", 0.5533, 0.6893, 0.6361], ["O", 0.0103, 0.9021, 0.8642], ["O", 0.6214, 0.3053, 0.7698], ["Hf", 0.6794, 0.2939, 0.6952], ["O", 0.8805, 0.2144, 0.4914], ["O", 0.7789, 0.7762, 0.8377], ["Hf", 0.0597, 0.9457, 0.4728], ["O", 0.0349, 0.0908, 0.5033], ["B", 0.0159, 0.6322, 0.3427], ["O", 0.3728, 0.4574, 0.8655], ["O", 0.2055, 0.2163, 0.5888], ["O", 0.3406, 0.8213, 0.2798], ["B", 0.8909, 0.9009, 0.852], ["O", 0.8072, 0.3352, 0.5392], ["O", 0.1762, 0.1891, 0.3796], ["O", 0.8, 0.4913, 0.7134], ["O", 0.2546, 0.4626, 0.731], ["O", 0.8888, 0.4793, 0.828], ["O", 0.7117, 0.1205, 0.8246], ["O", 0.3881, 0.353, 0.7715], ["O", 0.8378, 0.2358, 0.7248], ["O", 0.2622, 0.084, 0.4692], ["O", 0.9828, 0.5981, 0.5314], ["O", 0.2352, 0.7228, 0.5941], ["O", 0.5561, 0.8647, 0.2539], ["O", 0.7724, 0.9471, 0.7478], ["O", 0.6084, 0.4542, 0.8427], ["B", 0.7874, 0.5015, 0.36], ["O", 0.8688, 0.782, 0.6915], ["O", 0.4125, 0.8755, 0.6774], ["Hf", 0.1504, 0.984, 0.808], ["O", 0.8492, 0.3907, 0.4545], ["O", 0.5519, 0.0831, 0.708], ["Hf", 0.8554, 0.1185, 0.7875], ["B", 0.2471, 0.7984, 0.3157], ["Hf", 0.4318, 0.5824, 0.3564], ["H", 0.2928, 0.3829, 0.2817], ["H", 0.6984, 0.8233, 0.2019], ["H", 0.2272, 0.3224, 0.3332], ["H", 0.0125, 0.1303, 0.3112], ["H", 0.0233, 0.7779, 0.8809], ["H", 0.9832, 0.6357, 0.9052], ["H", 0.2342, 0.1776, 0.881], ["H", 0.4783, 0.7247, 0.9037]]}, "structure_after_r2scan": {"lattice_angstrom": [[11.424, 0.0, 0.0], [-5.712, 9.894, 0.0], [0.0, 0.0, 26.934]], "sites_fractional": [["W", 0.0967, 0.5766, 0.0502], ["Se", 0.7617, 0.2429, 0.988], ["Se", 0.7627, 0.2438, 0.1126], ["W", 0.2627, 0.91, 0.0504], ["Se", 0.9278, 0.5747, 0.9892], ["Se", 0.9289, 0.5765, 0.1119], ["W", 0.0955, 0.0765, 0.0501], ["Se", 0.7628, 0.7435, 0.9876], ["Se", 0.7631, 0.7432, 0.1115], ["W", 0.2618, 0.4097, 0.0502], ["Se", 0.9291, 0.077, 0.9879], ["Se", 0.9287, 0.0765, 0.112], ["W", 0.4292, 0.7435, 0.0505], ["Se", 0.0958, 0.4099, 0.9879], ["Se", 0.0957, 0.4099, 0.1122], ["W", 0.4288, 0.2433, 0.0501], ["Se", 0.097, 0.9108, 0.9884], ["Se", 0.0956, 0.9099, 0.1123], ["W", 0.5957, 0.5766, 0.0499], ["Se", 0.2618, 0.243, 0.988], ["Se", 0.2621, 0.2431, 0.1121], ["W", 0.7624, 0.9099, 0.0498], ["Se", 0.4279, 0.5759, 0.9886], ["Se", 0.4293, 0.5764, 0.1123], ["W", 0.5959, 0.0777, 0.0506], ["Se", 0.2633, 0.7437, 0.9882], ["Se", 0.2625, 0.7432, 0.1125], ["W", 0.7607, 0.4085, 0.0503], ["Se", 0.4291, 0.0765, 0.9882], ["Se", 0.4288, 0.0772, 0.1125], ["W", 0.9295, 0.744, 0.0499], ["Se", 0.595, 0.4095, 0.9878], ["Se", 0.595, 0.41, 0.1122], ["W", 0.9288, 0.2436, 0.0501], ["Se", 0.5957, 0.9121, 0.9888], ["Se", 0.5962, 0.9103, 0.1123], ["O", 0.9547, 0.2304, 0.5763], ["B", 0.0633, 0.0927, 0.3755], ["O", 0.1208, 0.8067, 0.4527], ["O", 0.953, 0.6088, 0.6263], ["O", 0.4533, 0.6292, 0.7901], ["O", 0.0698, 0.5774, 0.7392], ["O", 0.2728, 0.6669, 0.4851], ["O", 0.2152, 0.857, 0.8054], ["Hf", 0.0835, 0.6452, 0.8121], ["O", 0.0536, 0.6213, 0.3921], ["Hf", 0.3709, 0.2534, 0.6379], ["O", 0.3223, 0.3713, 0.4904], ["O", 0.4275, 0.4714, 0.6531], ["O", 0.2024, 0.58, 0.8343], ["O", 0.5245, 0.8281, 0.5478], ["Hf", 0.6889, 0.8801, 0.5969], ["Hf", 0.5953, 0.9868, 0.49], ["Hf", 0.0305, 0.0169, 0.6804], ["O", 0.5739, 0.7493, 0.8943], ["O", 0.6608, 0.013, 0.6489], ["O", 0.5806, 0.7134, 0.4069], ["O", 0.9044, 0.0265, 0.8393], ["O", 0.305, 0.6408, 0.3777], ["O", 0.5444, 0.3306, 0.6736], ["Hf", 0.3456, 0.0951, 0.5384], ["O", 0.0396, 0.986, 0.7572], ["O", 0.7969, 0.8022, 0.563], ["O", 0.0268, 0.1898, 0.6955], ["O", 0.2675, 0.4192, 0.3138], ["O", 0.6634, 0.627, 0.761], ["Hf", 0.6658, 0.3348, 0.4211], ["Hf", 0.4679, 0.5244, 0.7293], ["B", 0.6403, 0.7654, 0.4504], ["O", 0.8751, 0.0012, 0.6321], ["O", 0.7146, 0.3908, 0.3509], ["Hf", 0.3771, 0.9513, 0.7526], ["O", 0.9745, 0.0832, 0.3395], ["O", 0.5225, 0.675, 0.2931], ["Hf", 0.9698, 0.7531, 0.5722], ["O", 0.9016, 0.6072, 0.3293], ["Hf", 0.5656, 0.6195, 0.8453], ["O", 0.7901, 0.5614, 0.4097], ["O", 0.5475, 0.3661, 0.4666], ["Hf", 0.9504, 0.6313, 0.4597], ["O", 0.6433, 0.6775, 0.488], ["O", 0.0418, 0.401, 0.6504], ["O", 0.4624, 0.2963, 0.5638], ["Hf", 0.9843, 0.6919, 0.6982], ["Hf", 0.8774, 0.1807, 0.6523], ["Hf", 0.3243, 0.6604, 0.5514], ["Hf", 0.256, 0.7432, 0.4224], ["O", 0.194, 0.8327, 0.7086], ["O", 0.4469, 0.8997, 0.4358], ["B", 0.4774, 0.5791, 0.6208], ["B", 0.7564, 0.7063, 0.5208], ["O", 0.3654, 0.0732, 0.6138], ["Hf", 0.7709, 0.5165, 0.7903], ["O", 0.8931, 0.7632, 0.4932], ["O", 0.2275, 0.12, 0.6805], ["O", 0.2973, 0.8877, 0.3611], ["O", 0.5041, 0.9662, 0.8034], ["O", 0.6919, 0.8967, 0.4623], ["Hf", 0.2626, 0.8858, 0.6382], ["O", 0.3522, 0.1029, 0.7728], ["B", 0.5834, 0.7695, 0.2573], ["B", 0.4969, 0.9147, 0.2863], ["O", 0.2802, 0.1742, 0.8524], ["O", 0.1419, 0.9237, 0.5448], ["O", 0.7236, 0.5773, 0.5425], ["B", 0.8565, 0.3325, 0.4957], ["B", 0.5906, 0.0865, 0.828], ["O", 0.6563, 0.7504, 0.2213], ["O", 0.0291, 0.9842, 0.4053], ["Hf", 0.3524, 0.2802, 0.4246], ["Hf", 0.2638, 0.4588, 0.8126], ["O", 0.0697, 0.8617, 0.6358], ["O", 0.7943, 0.3053, 0.635], ["O", 0.644, 0.1471, 0.4346], ["Hf", 0.0707, 0.405, 0.7223], ["O", 0.0645, 0.3084, 0.7916], ["O", 0.1319, 0.7161, 0.3101], ["Hf", 0.1522, 0.2917, 0.537], ["O", 0.746, 0.0513, 0.5477], ["O", 0.1486, 0.4718, 0.5564], ["B", 0.5577, 0.0042, 0.6771], ["Hf", 0.9675, 0.4569, 0.5905], ["O", 0.0577, 0.7187, 0.8851], ["O", 0.4699, 0.0392, 0.5227], ["Hf", 0.8268, 0.8215, 0.7615], ["Hf", 0.4872, 0.0405, 0.3832], ["O", 0.9424, 0.7125, 0.7752], ["O", 0.4667, 0.2013, 0.3912], ["Hf", 0.5234, 0.4617, 0.5234], ["O", 0.4433, 0.4401, 0.3849], ["O", 0.5539, 0.0174, 0.3198], ["B", 0.8634, 0.1665, 0.5389], ["O", 0.4347, 0.5539, 0.5712], ["O", 0.5378, 0.1563, 0.8516], ["Hf", 0.4825, 0.277, 0.819], ["O", 0.5629, 0.7071, 0.6371], ["O", 0.0235, 0.918, 0.8654], ["O", 0.6345, 0.3236, 0.7703], ["Hf", 0.6956, 0.3119, 0.6968], ["O", 0.8871, 0.2291, 0.492], ["O", 0.7912, 0.7851, 0.8399], ["Hf", 0.0709, 0.9649, 0.4741], ["O", 0.0502, 0.1124, 0.5047], ["B", 0.0307, 0.6496, 0.3442], ["O", 0.3856, 0.4666, 0.8661], ["O", 0.2204, 0.2359, 0.5903], ["O", 0.3573, 0.8353, 0.2818], ["B", 0.9024, 0.9115, 0.853], ["O", 0.821, 0.3544, 0.5407], ["O", 0.1871, 0.2097, 0.3815], ["O", 0.8161, 0.5089, 0.7148], ["O", 0.27, 0.4834, 0.7324], ["O", 0.9025, 0.4937, 0.8272], ["O", 0.727, 0.1371, 0.8244], ["O", 0.4047, 0.3717, 0.7713], ["O", 0.8543, 0.2538, 0.7253], ["O", 0.2742, 0.1017, 0.47], ["O", 0.9962, 0.6172, 0.5326], ["O", 0.2469, 0.741, 0.5956], ["O", 0.5758, 0.8864, 0.2563], ["O", 0.792, 0.9685, 0.7445], ["O", 0.624, 0.4708, 0.8438], ["B", 0.8006, 0.523, 0.3608], ["O", 0.8828, 0.7996, 0.6938], ["O", 0.4274, 0.8941, 0.6785], ["Hf", 0.1657, 0.0009, 0.8101], ["O", 0.8586, 0.4085, 0.4558], ["O", 0.568, 0.1015, 0.7096], ["Hf", 0.8703, 0.1358, 0.7871], ["B", 0.2629, 0.8134, 0.3171], ["Hf", 0.4432, 0.5991, 0.3579], ["H", 0.2946, 0.4016, 0.2821], ["H", 0.6983, 0.8271, 0.1994], ["H", 0.2385, 0.3376, 0.3344], ["H", 0.0015, 0.1668, 0.3225], ["H", 0.0349, 0.7931, 0.8829], ["H", 0.9935, 0.6503, 0.9076], ["H", 0.2561, 0.1956, 0.8842], ["H", 0.4956, 0.7563, 0.9025]]}, "definitions": "The barrier for holes is the channel's valence edge less the insulator's, and that for electrons is the insulator's conduction edge less the channel's. By our own rule, the glass's valence edge passes over one filled level for every 20 anions, which in oxides usually puts it 0.2 to 0.7 eV under the highest, and with nitrogen can put it further. Its conduction edge passes over up to as many empty levels that are spread over fewer than ten atoms.", "run_times": ["r²SCAN and HSE06 on the channel in our DFT code, 2 runs (3 to 12 atoms): 24 to 45 s each on 16 vCPUs (AMD EPYC, Intel Xeon).", "melt, quench and vibrations of the glass with PET-MAD, 6 runs (114 atoms): 2,538 to 2,713 s each on 4 vCPUs (AMD EPYC).", "r²SCAN relaxation of the glass in our DFT code, 6 runs (114 atoms): 170 to 969 s each on 16 vCPUs (AMD EPYC, Intel Xeon).", "levels of the glass in our DFT code, once with HSE06 and twice with dielectric-dependent PBE0, 6 runs (114 atoms): 505 to 909 s each on 16 vCPUs (AMD EPYC, Intel Xeon).", "melt and quench of the film with PET-MAD, 16 runs (143 atoms): 2,099 to 2,759 s each on 4 vCPUs (AMD EPYC).", "relaxation of the sheet on the film with PET-MAD and D3, 16 runs (179 atoms): 391 to 828 s each on 4 vCPUs (AMD EPYC, Intel Xeon).", "r²SCAN+rVV10 relaxation of the stack in our DFT code, 16 runs (179 atoms): 109 to 521 s each on 16 vCPUs (AMD EPYC, Intel Xeon)."]}